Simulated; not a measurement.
{"formula": "MgCdTe2", "space_group": "Pmc2_1", "property": "point defect", "of": {"defect": "interstitial H"}, "method": {"name": "DD-RSH-CAM supercell at one k-point, with the atoms held where r²SCAN+rVV10 left them after a search in PBEsol, and corrected for its size", "program": "VASP 6.6.1, with our DFT code for the band gap and the permittivities, and pydefect 0.10.1 for the correction", "known_error": "Hydrogen's levels were 0.13 eV from measured ones on average in eight semiconductors."}, "notes": ["Charges from +1 to −1 were calculated, in a supercell of 48 atoms whose images lie 10.9 Å apart. There, at one mean-value k-point, away from Γ, VASP relaxed twelve defect structures with PBEsol, and then, with r²SCAN+rVV10, the best at each charge that the defect held. A relaxation stops, often at its first step in the second functional, once it is predicted to gain under 4 meV more in the first or 8 meV in the second, and that gain is counted. One that runs out of steps may have up to 50 meV left. The size correction (after Kumagai and Oba) uses a static permittivity of 8.3 to 8.8 by axis.", "VASP then ran DD-RSH-CAM on four of the defect's structures and on the perfect cell, with the atoms held. Those are the states that were stable in r²SCAN or might become so, and the hybrid hasn't tested any other charge. The valence-band top is the perfect cell's highest level, moved by r²SCAN's step from its k-point to the true top, and the gap of 3.0 eV is DD-RSH-CAM's by our DFT code. These values leave out spin–orbit coupling, which narrows the ground state's gap by 0.25 eV. DD-RSH-CAM's share of exact exchange falls from 100% at short range to 17% at long range, which is the inverse of the crystal's electronic permittivity, and is half way between at 0.4 Å.", "Only its likeliest places were calculated, so a lower one may have been missed. Only the nearest neighbours are listed, so longer bonds may be left out.", "The remaining notes are on the crystal's structure and ground state.", "The gap in r²SCAN+rVV10 is typically 20 to 30% too narrow, by our tests.", "With spin–orbit coupling a gap in r²SCAN+rVV10 is usually too narrow, so it needn't be nearer the real one than the gap without."], "caution": "Some of these results are doubtful; see the notes after them.", "values": {"host_band_gap_eV": 2.96, "stable_charges": [1, -1], "transition_levels": [{"charges": "+1/-1", "above_valence_band_eV": 1.59, "below_conduction_band_eV": 1.37}]}, "structure": {"cell": {"a": 4.588, "b": 7.908, "c": 7.498}, "sites": [["Mg", "2a", 0, 0.1665, 0], ["Cd", "2b", 0.5, 0.3332, 0.4986], ["Te", "2a", 0, 0.1639, 0.6283], ["Te", "2b", 0.5, 0.3293, 0.1211]], "relaxed_in": "r²SCAN+rVV10", "starting_structure": "a calculated one from the Alexandria database"}, "ground_state": {"method": "r²SCAN+rVV10", "program": "our DFT code", "energy_above_hull_meV_per_atom": 4, "magnetic_order": "none"}, "notes_on_the_results": {"notes": ["As the Fermi level rises through the gap, the defect's charge goes from +1 to −1. (+1/−1) lies 1.59 eV above the valence-band top and 1.37 eV below the conduction-band bottom. It takes more than one electron at once (negative U), and there the charge 0 lies 0.59 eV higher.", "Counting from the valence-band top, the study from r²SCAN+rVV10's energies, in HSE06's gap of 2.4 eV, has (+1/−1) at 1.21 eV. That puts (+1/−1) 1.20 eV below HSE06's conduction-band bottom.", "At a charge of +1, it has 1 Te at 1.69 Å, and one Cd atom has moved 0.7 Å away from it. At a charge of −1, it has 2 Mg at 1.91 Å, and 2 Mg atoms have moved 0.7 to 0.8 Å towards it.", "Another form of this crystal is 1 meV per atom lower, so this one may be unstable to a distortion that this supercell can't hold."]}, "run_times": {"this_property": ["Our DFT code, r²SCAN DFPT permittivity and Born charges with their ground state (8 atoms, 54 k-points, 128-point k-mesh for the density and further k-points of its own for the field's response): 57 s on 16 vCPUs (AMD EPYC).", "Our DFT code, RPA@r²SCAN dielectric matrix at one q-point with its ground state (8 atoms, 2 k-points, 1,135 empty bands, 150 eV screening cutoff): 22 s on 16 vCPUs (AMD EPYC).", "Our DFT code, DD-RSH-CAM single point (8 atoms, 45 k-points): 72 s on 16 vCPUs (AMD EPYC).", "Our DFT code, DD-RSH-CAM's screened stand-in single point with band energies (8 atoms, 45 k-points, bands at 2 k-points): 88 s on 16 vCPUs (AMD EPYC).", "Our DFT code, r²SCAN single point, 2 runs (8 atoms): 8 s (45 k-points) and 16 s (144 k-points) on 4 vCPUs (AMD EPYC).", "Our DFT code, r²SCAN single point with band energies, 3 runs (8 atoms): from 9 s (45 k-points, bands at 4 k-points) to 16 s (45 k-points, bands at 48 k-points) on 4 vCPUs (AMD EPYC), summing to 37 s.", "Our DFT code, HSE06 single point with band energies (8 atoms, 45 k-points, bands at 2 k-points): 67 s on 16 vCPUs (AMD EPYC).", "Our DFT code, r²SCAN DFPT Γ-point phonons, permittivity and Born charges with their ground state (8 atoms, 54 k-points, 128-point k-mesh for the density and further k-points of its own for the field's response): 78 s on 16 vCPUs (AMD EPYC).", "pydefect, finite-size charge corrections, 21 runs: 2 to 3 s each on 4 vCPUs, summing to 46 s.", "Its runs, timed or not, include those on the perfect crystal, and the semilocal search for the defect's structures."]}}